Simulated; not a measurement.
{"formula": "Ga2AlN3", "space_group": "Imm2", "property": "shifts of the vibrations at Γ with pressure", "method": {"name": "harmonic modes at Γ, from force constants by perturbation theory in r²SCAN, in cells with 2% less and more volume, with the shape and atoms relaxed", "program": "The DFT code, with our own scripts for the modes and their slopes", "known_error": "In our tests on 14 insulators without moments, half of 62 measured slopes, all under 10 cm⁻¹ per GPa, were met within 0.4, and nine in ten within 1.1."}, "notes": ["A Grüneisen parameter is −d ln ν/d ln V, and a slope is that times the frequency over the bulk modulus, both at zero pressure and 0 K.", "Polar modes are taken at their transverse frequencies.", "In our tests, two codes' Grüneisen parameters differed by up to 0.15 for lines above 170 cm⁻¹, and mostly by up to 0.4 for those from 90 to 150, and none under 90 was compared.", "The remaining notes are on the crystal's structure and ground state.", "The gap in r²SCAN is typically 20 to 30% too narrow, by our tests."], "values": {"highest_mode_slope_cm-1_per_GPa": 4.9, "highest_mode_gruneisen_parameter": 1.39, "least_gruneisen_parameter_of_modes_from_50_cm-1": 0.03, "modes": [{"frequency_cm-1": 180, "symmetry": "A2", "allowed_in": "Raman", "gruneisen_parameter": 0.1, "slope_cm-1_per_GPa": 0.1, "kinetic_energy_and_motion": "Ga 92%"}, {"frequency_cm-1": 254, "symmetry": "B1", "allowed_in": "Raman and infrared", "gruneisen_parameter": 0.03, "slope_cm-1_per_GPa": 0.0, "kinetic_energy_and_motion": "Al 57%, N 22%, Ga 21%"}, {"frequency_cm-1": 266, "symmetry": "A1", "allowed_in": "Raman and infrared", "gruneisen_parameter": 0.87, "slope_cm-1_per_GPa": 1.1, "kinetic_energy_and_motion": "Ga 94%"}, {"frequency_cm-1": 274, "symmetry": "B2", "allowed_in": "Raman and infrared", "gruneisen_parameter": 0.79, "slope_cm-1_per_GPa": 1.1, "kinetic_energy_and_motion": "Ga 93%"}, {"frequency_cm-1": 390, "symmetry": "B2", "allowed_in": "Raman and infrared", "gruneisen_parameter": 1.11, "slope_cm-1_per_GPa": 2.1, "kinetic_energy_and_motion": "Al 50%, Ga 33%, N 17%"}, {"frequency_cm-1": 400, "symmetry": "A1", "allowed_in": "Raman and infrared", "gruneisen_parameter": 0.99, "slope_cm-1_per_GPa": 2.0, "kinetic_energy_and_motion": "Al 51%, Ga 31%, N 17%"}, {"frequency_cm-1": 564, "symmetry": "B1", "allowed_in": "Raman and infrared", "gruneisen_parameter": 1.44, "slope_cm-1_per_GPa": 4.0, "kinetic_energy_and_motion": "N 86%; stretches Ga–N"}, {"frequency_cm-1": 591, "symmetry": "A2", "allowed_in": "Raman", "gruneisen_parameter": 1.5, "slope_cm-1_per_GPa": 4.4, "kinetic_energy_and_motion": "N 92%; stretches Ga–N"}, {"frequency_cm-1": 593, "symmetry": "A1", "allowed_in": "Raman and infrared", "gruneisen_parameter": 1.36, "slope_cm-1_per_GPa": 4.0, "kinetic_energy_and_motion": "N 74%, Al 20%; stretches Ga–N"}, {"frequency_cm-1": 597, "symmetry": "B2", "allowed_in": "Raman and infrared", "gruneisen_parameter": 1.31, "slope_cm-1_per_GPa": 3.9, "kinetic_energy_and_motion": "N 74%, Al 21%; stretches Ga–N"}, {"frequency_cm-1": 641, "symmetry": "B2", "allowed_in": "Raman and infrared", "gruneisen_parameter": 1.32, "slope_cm-1_per_GPa": 4.2, "kinetic_energy_and_motion": "N 97%; stretches Ga–N"}, {"frequency_cm-1": 666, "symmetry": "B1", "allowed_in": "Raman and infrared", "gruneisen_parameter": 1.63, "slope_cm-1_per_GPa": 5.4, "kinetic_energy_and_motion": "N 72%, Al 28%; stretches Al–N"}, {"frequency_cm-1": 673, "symmetry": "A1", "allowed_in": "Raman and infrared", "gruneisen_parameter": 1.26, "slope_cm-1_per_GPa": 4.2, "kinetic_energy_and_motion": "N 99%"}, {"frequency_cm-1": 711, "symmetry": "A1", "allowed_in": "Raman and infrared", "gruneisen_parameter": 1.36, "slope_cm-1_per_GPa": 4.8, "kinetic_energy_and_motion": "N 87%; stretches Al–N and Ga–N"}, {"frequency_cm-1": 714, "symmetry": "B2", "allowed_in": "Raman and infrared", "gruneisen_parameter": 1.39, "slope_cm-1_per_GPa": 4.9, "kinetic_energy_and_motion": "N 88%; stretches Al–N"}], "bulk_modulus_GPa": 201, "percent_change_of_axes_for_1_percent_of_volume": {"a": 0.33, "b": 0.33, "c": 0.34}}, "structure": {"cell": {"a": 3.151, "b": 9.453, "c": 4.451}, "sites": [["Ga", "4d", 0, 0.3341, 0], ["Al", "2a", 0, 0, 0.0011], ["N", "2b", 0, 0.5, 0.7377], ["N", "4d", 0, 0.1627, 0.7565]], "relaxed_in": "r²SCAN", "starting_structure": "a calculated one from the Alexandria database"}, "ground_state": {"method": "r²SCAN", "program": "dft", "energy_above_hull_meV_per_atom": 13, "magnetic_order": "none"}, "notes_on_the_results": {"notes": ["A separate calculation of its harmonic spectrum, by frozen waves, found no imaginary mode at its own wavevectors."]}, "run_times": {"this_property": ["r²SCAN relaxation in a fixed cell, 8 runs (6 atoms, 540 k-points): from 7 s (1 step) to 25 s (4 steps) on 4 vCPUs (AMD EPYC), summing to 1.7 min.", "r²SCAN DFPT Γ-point phonons with their ground state, 3 runs (6 atoms, 240 k-points): 10 to 13 s each on 16 vCPUs (AMD EPYC), summing to 34 s.", "Together these used 16 vCPU-minutes."]}}